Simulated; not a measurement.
{"formula": "Rh5Sn", "space_group": "C2/m", "property": "plasma frequency and Fermi velocity", "method": {"name": "r²SCAN", "program": "The DFT code and BoltzTraP2 26.3.1", "known_error": "In our tests on 28 metals, its plasma frequencies missed the measured ones by 13% in the median and were mostly too high, most of all in the magnets Fe and FeSn, at 1.7 and 2.6 times the measured."}, "notes": ["BoltzTraP2 interpolated the bands from 4730 irreducible k-points. The sums over the Fermi surface are at 300 K, without spin–orbit coupling. The plasma frequency is Drude's, unscreened. All electrons are taken to have one mean free path λ, which isn't calculated. Correlations that make electrons heavier are left out."], "caution": "The crystal's structure or ground state is in some doubt; see the notes after the results.", "values": {"plasma_frequency_eV": 4.1, "rms_fermi_velocity_1e5_m_per_s": 2.74, "resistivity_times_mean_free_path_1e-16_ohm_m2": 8.94, "lowest_plasma_frequency_eV": 3.35, "highest_plasma_frequency_eV": 4.61, "resistivity_times_mean_free_path_along_best_axis_1e-16_ohm_m2": 7.82, "resistivity_times_mean_free_path_along_worst_axis_1e-16_ohm_m2": 12.0}, "structure": {"cell": {"a": 8.659, "b": 3.901, "c": 5.48, "beta": 108.24}, "sites": [["Rh", "2a", 0, 0, 0], ["Rh", "4i", 0.3297, 0, 0.1581], ["Rh", "4i", 0.3317, 0, 0.6743], ["Sn", "2c", 0, 0, 0.5]], "relaxed_in": "r²SCAN", "starting_structure": "a calculated one from the Alexandria database"}, "ground_state": {"method": "r²SCAN", "program": "dft", "energy_above_hull_meV_per_atom": 54, "magnetic_order": "none"}, "notes_on_the_results": {"notes": ["The plasma frequency is 4.61 eV at 8° from c, 4.23 along b and 3.35 at 8° from the normal to the bc plane, with a root mean square of 4.10. On their own k-mesh, these sums have 1.25 states per eV and atom at the Fermi level.", "The resistivity times λ is 7.82 × 10⁻¹⁶ Ω m² at 5° from the normal to the ab plane, 8.06 along b and 12.0 at 5° from a, with a harmonic mean of 8.94.", "The remaining notes are on the crystal's structure and ground state.", "Another structure of this formula, one from Alexandria in space group Cmmm, lies 18 meV per atom below the crystal."]}, "run_times": {"this_property": ["r²SCAN single point with band energies (6 atoms, 480 k-points, bands at 262 k-points): 18 s on 4 vCPUs (Intel Xeon).", "r²SCAN single point with band energies, 10 runs (6 atoms, 480 k-points): from 5 s (bands at 320 k-points) to 14 s (bands at 1,183 k-points) on 16 vCPUs, summing to 99 s.", "BoltzTraP2, band interpolation and Boltzmann transport, 3 runs (6 atoms): from 5 s (7 bands, 262 irreducible k-points) to 17 s (8 bands, 1,690 irreducible k-points) on 4 vCPUs (AMD EPYC), summing to 29 s.", "BoltzTraP2, band interpolation and Boltzmann transport (6 atoms, 8 bands, 4,730 irreducible k-points): 46 s on 32 vCPUs (AMD EPYC).", "Together these used 54 vCPU-minutes."]}}